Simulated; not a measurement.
{"formula": "Ba2CuGe3", "space_group": "Fmmm", "property": "plasma frequency and Fermi velocity", "method": {"name": "r²SCAN", "program": "The DFT code and BoltzTraP2 26.3.1", "known_error": "In our tests on 28 metals, its plasma frequencies missed the measured ones by 13% in the median and were mostly too high, most of all in the magnets Fe and FeSn, at 1.7 and 2.6 times the measured."}, "notes": ["BoltzTraP2 interpolated the bands from 320 irreducible k-points. The sums over the Fermi surface are at 300 K, without spin–orbit coupling. The plasma frequency is Drude's, unscreened. All electrons are taken to have one mean free path λ, which isn't calculated. Correlations that make electrons heavier are left out."], "caution": "Some of these results are doubtful; see the notes after them.", "values": {"plasma_frequency_eV": 1.11, "rms_fermi_velocity_1e5_m_per_s": 3.06, "resistivity_times_mean_free_path_1e-16_ohm_m2": 126, "lowest_plasma_frequency_eV": 0.88, "highest_plasma_frequency_eV": 1.35, "resistivity_times_mean_free_path_along_best_axis_1e-16_ohm_m2": 95.5, "resistivity_times_mean_free_path_along_worst_axis_1e-16_ohm_m2": 169}, "structure": {"cell": {"a": 8.597, "b": 10.012, "c": 14.886}, "sites": [["Ba", "8f", 0.25, 0.25, 0.25], ["Ba", "8h", 0, 0.2419, 0], ["Cu", "8i", 0, 0, 0.3333], ["Ge", "8i", 0, 0, 0.1691], ["Ge", "16n", 0.2431, 0, 0.4154]], "relaxed_in": "r²SCAN", "starting_structure": "a calculated one, made by putting other elements into a structure from the Materials Project or the Crystallography Open Database and relaxing it with the learned potential PET-OMat"}, "ground_state": {"method": "r²SCAN", "program": "dft", "energy_above_hull_meV_per_atom": 0, "magnetic_order": "none"}, "notes_on_the_results": {"notes": ["The plasma frequency is 1.35 eV along a, 1.06 along b and 0.88 along c, with a root mean square of 1.11. On their own k-mesh, these sums have 0.14 states per eV and atom at the Fermi level.", "The resistivity times λ is 95.5 × 10⁻¹⁶ Ω m² along a, 136 along b and 169 along c, with a harmonic mean of 126.", "In this method it has few carriers, whose number rests on a slight overlap of the bands, so these figures are only rough."]}, "run_times": {"this_property": ["r²SCAN single point with band energies, 5 runs (12 atoms, 144 k-points): from 12 s (bands at 129 k-points) to 29 s (bands at 320 k-points) on 16 vCPUs, summing to 94 s.", "BoltzTraP2, band interpolation and Boltzmann transport, 3 runs (12 atoms, 7 bands): from 2 s (129 irreducible k-points) to 3 s (320 irreducible k-points) on 4 vCPUs (AMD EPYC), summing to 8 s.", "Together these used 26 vCPU-minutes."]}}